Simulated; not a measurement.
{"material": "amorphous Sb₅₀S₂₅Se₂₅", "nominal_atomic_percent": {"S": 25.0, "Sb": 50.0, "Se": 25.0}, "how_its_cells_were_made": "A learned potential (a NEP) cooled 6 melts of about 100 atoms (starting temperature 1200 K) at 0.7 K/ps, under 0.3 GPa, and another, PET-MAD, annealed them. VASP, in r²SCAN+rVV10 without spin, then relaxed each glass's atoms and volume at 0 K. The melts were cooled under a load, which was chosen to bring six trial glasses near their measured densities. So fast a quench leaves more disorder than a real glass has, and the composition may really crystallise or unmix.", "cell": "Number 2 of 6. One cell's values scatter about the glass's.", "atoms_in_the_cell": {"S": 25, "Sb": 50, "Se": 25}, "structure": {"method": "A learned potential's quench, last relaxed in r²SCAN+rVV10 by our DFT code.", "cubic_cell_side_angstrom": 14.42, "positions_angstrom": {"S": [[5.5, 7.67, 0.9], [11.69, 5.97, 10.07], [9.88, 6.62, 12.97], [5.33, 13.87, 11.83], [0.18, 8.76, 4.84], [7.96, 5.86, 9.74], [2.36, 2.31, 8.01], [0.37, 10.68, 8.68], [14.25, 14.28, 8.7], [10.33, 1.56, 0.73], [12.63, 2.03, 6.38], [3.07, 13.23, 8.81], [9.41, 12.11, 8.32], [5.59, 2.57, 3.29], [5.22, 3.17, 11.38], [3.61, 9.38, 9.32], [5.16, 6.89, 11.7], [1.39, 4.78, 0.8], [8.48, 1.58, 11.82], [12.9, 3.62, 2.55], [5.99, 9.76, 5.99], [10.06, 11.66, 0.62], [1.94, 7.45, 13.02], [11.73, 10.46, 5.8], [0.82, 6.94, 9.33]], "Sb": [[11.63, 13.08, 7.76], [10.8, 0.51, 5.58], [0.9, 11.38, 2.96], [1.56, 2.31, 4.11], [6.8, 6.46, 6.12], [5.07, 7.36, 9.28], [12.92, 8.46, 6.62], [10.25, 4.62, 11.59], [5.59, 4.04, 6.98], [10.03, 7.86, 3.76], [3.97, 8.14, 3.86], [1.91, 12.86, 0.51], [7.83, 5.93, 3.5], [0.91, 12.59, 10.18], [9.15, 3.35, 3.96], [4.16, 1.07, 10.17], [7.6, 13.71, 10.71], [4.55, 9.6, 13.55], [4.29, 11.31, 11.03], [7.43, 3.45, 9.23], [12.32, 14.3, 3.17], [3.06, 4.76, 4.33], [5.49, 11.76, 7.36], [7.75, 8.4, 0.67], [4.86, 10.89, 3.95], [9.78, 0.07, 13.31], [6.92, 2.09, 5.33], [0.78, 6.17, 2.82], [10.93, 11.75, 2.95], [14.13, 6.45, 12.79], [2.78, 5.49, 8.82], [2.28, 8.94, 6.12], [9.27, 9.93, 5.73], [7.71, 12.35, 1.02], [10.73, 8.0, 11.08], [11.57, 4.84, 0.88], [7.95, 13.19, 6.7], [8.05, 1.75, 1.75], [12.41, 0.28, 12.0], [2.1, 0.02, 6.85], [12.97, 11.35, 13.72], [6.12, 2.07, 13.46], [9.26, 6.29, 7.63], [4.41, 4.85, 0.67], [0.57, 2.03, 9.68], [3.32, 5.39, 12.37], [1.32, 9.09, 10.4], [3.86, 0.8, 3.2], [11.58, 2.83, 8.42], [0.46, 2.6, 1.43]], "Se": [[1.99, 1.22, 11.69], [1.11, 10.81, 13.55], [11.65, 6.55, 5.31], [7.46, 10.25, 2.61], [4.26, 11.58, 0.91], [6.94, 4.39, 14.34], [13.45, 13.82, 14.39], [2.7, 11.51, 5.51], [14.24, 13.18, 4.5], [10.78, 0.58, 9.44], [9.22, 8.89, 8.11], [9.29, 3.26, 7.28], [1.81, 5.82, 6.38], [12.48, 12.3, 11.07], [12.27, 3.64, 13.11], [13.13, 8.76, 11.84], [6.88, 0.46, 8.52], [7.09, 10.06, 13.13], [2.18, 8.19, 1.98], [3.75, 2.28, 0.36], [8.15, 13.85, 3.14], [13.02, 7.07, 0.65], [4.5, 0.19, 5.73], [6.53, 11.05, 9.71], [13.0, 10.41, 2.05]]}}, "density": {"method": "The volume that VASP's r²SCAN+rVV10 gave after the learned potential's quench.", "known_error": "It was about 4% under the measured density in 32 chalcogenide glasses and films.", "g_per_cm3": 4.91}, "thermal_conductivity": {"method": "Calculated by the harmonic theory of Allen and Feldman, in r²SCAN+rVV10 without spin, by our plane-wave PAW DFT code. That relaxed the cell's atoms again at its volume, to 0.003 eV/Å, and found its force constants by perturbation theory, at 300 eV and Γ. They were interpolated to 4×4×4 wavevectors, with the long-ranged forces of the Born charges. A mode's diffusivity sums its couplings to the others by the heat flux, and we gave that sum's delta function a Gaussian's standard deviation of 0.4 meV, which is four spacings of the lower half of the modes. The modes have Bose–Einstein statistics, and the structure is frozen at every temperature. Anharmonicity, the long free paths of sound waves, any electrons' heat and a film's interfaces are left out.", "known_error": "It usually reads low, and it failed its check on changes. For about 35 chalcogenide glasses and films at room temperature, it gave a median of about 0.75 of the measured value, and 0.6 to 1.15 for eight in ten. Most bulk selenides read about 0.7, as did Ge₂Sb₂Te₅, the best-measured film, while one laboratory's films and two Te-rich glasses mostly read high. It followed the changes among bulk Ge–Ga–Se glasses, but among like tellurides it did worse than assuming none. Other temperatures are unchecked, and many such glasses soften or crystallise below 600 K.", "at_300_k_w_per_m_k": 0.162, "along_x_y_and_z_at_300_k_w_per_m_k": [0.154, 0.159, 0.173], "by_temperature_w_per_m_k": {"100 K": 0.143, "150 K": 0.153, "200 K": 0.158, "250 K": 0.16, "300 K": 0.162, "400 K": 0.163, "500 K": 0.164, "600 K": 0.164}}, "dielectric_response": {"method": "Perturbation theory in r²SCAN+rVV10 by our DFT code, on one shifted k-point, with the ions' part from the harmonic modes at Γ. One soft mode can dominate that part in a cell.", "known_error": "These weren't checked against measurements, and defect levels in a quenched cell's gap can inflate them. In 99 chalcogenide cells the electronic constant was a median 6% above that of a method in VASP, and the static one 9%. In this cell, the program warned that the k-points may be too few for this response.", "electronic_dielectric_constant": 12.4, "static_dielectric_constant": 27.5, "mean_born_charges_e": {"S": -2.4, "Sb": 2.29, "Se": -2.19}}, "run_times": ["r²SCAN+rVV10 relaxation, perturbation theory with a field and Allen–Feldman sums in our DFT code (100 atoms): 975 s on 16 vCPUs (AMD EPYC)."]}